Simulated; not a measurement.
{"formula": "AgCr2S4", "space_group": "Fd-3m", "property": "band gap", "method": {"name": "HSE06, without phonons or spin–orbit coupling", "program": "dft", "known_error": "In our tests HSE06 left no gap in two magnets that are measured to have one of about 1 eV or more."}, "notes": ["The calculation keeps the crystal's symmetry, so it could miss a gap that needs orbitals or charges to order, or atoms to pair.", "The remaining notes are on the crystal's structure and ground state.", "Without a U, r²SCAN can turn an insulating sulfide or selenide with moments into a metal, as r²SCAN did GaV₄S₈ in our tests, though most such metals had no gap in HSE06 either.", "r²SCAN can give a metal moments that are too large, or that the real one lacks, and can choose the wrong order."], "caution": "The crystal's structure or ground state is in some doubt; see the notes after the results.", "values": {"band_gap_eV": 0.0}, "structure": {"origin_choice": 2, "cell": {"a": 10.142}, "sites": [["Ag", "8a", 0.125, 0.125, 0.125], ["Cr", "16d", 0.5, 0.5, 0.5], ["S", "32e", 0.2641, 0.2641, 0.2641]], "relaxed_in": "r²SCAN", "starting_structure": "a calculated one from the Materials Project"}, "ground_state": {"method": "r²SCAN", "program": "dft", "energy_above_hull_meV_per_atom": 5, "band_gap_eV": 0.0, "magnetic_order": "ferromagnetic"}, "notes_on_the_results": {"notes": ["It isn't counted as a half-metal in HSE06: the minority spin has a gap of 2.31 eV, but the Fermi level lies at or beyond its lower edge.", "The remaining notes are on the crystal's structure and ground state.", "Learned potentials relaxed some other structures of this formula and put them higher, and DFT didn't calculate them, so one may still be lower."]}, "run_times": {"this_property": ["HSE06 single point with band energies, 2 runs (14 atoms, 4×4×4 k-mesh, bands at 4 k-points, spin-polarised): 2.7 to 3.1 min each on 16 vCPUs (AMD EPYC).", "PBEsol+U single point, 6 runs (14 atoms, 2×2×2 k-mesh, spin-polarised): 4 to 10 s each on 4 vCPUs (AMD EPYC), summing to 38 s.", "PBEsol+U search for the lowest filling of the orbitals (14 atoms, 2×2×2 k-mesh, spin-polarised, light settings): 3 s on 4 vCPUs (AMD EPYC).", "Together these used 95 vCPU-minutes."]}}